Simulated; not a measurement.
{"formula": "CaFe4Sn6", "space_group": "Fmm2", "property": "Bader charges", "method": {"name": "r²SCAN, with Bader's analysis of the density", "program": "our DFT code", "known_error": "In our tests on over 100 crystals, our DFT code's and VASP's mean charges of an element differed by 0.01 e in the median, and by about 0.3 e at most, in perchlorates, where our DFT code's match a calculation with all the electrons."}, "notes": ["Sites are numbered by element in the order of the structure's list, and are given only where an element's atoms differ by 0.05 e or more.", "A Bader charge is not an oxidation state: in a salt it's usually smaller, and in an alloy it also counts how the atoms share the space.", "Our own script averages the atoms' charges, and gives any maximum of the density on a bond between two like atoms of a non-metal or metalloid to those atoms.", "Electrons between the atoms, as in an electride, count as an atom's unless the density has a maximum there.", "The values leave out spin–orbit coupling.", "The remaining notes are on the crystal's structure and ground state.", "r²SCAN puts the magnetic metals Cr, Fe and Co too low in energy beside many of their compounds, so one that has been made can seem unstable, most of all where that element is among its competing phases. r²SCAN puts grey tin, the reference for Sn, about 0.1 eV per atom too far below white tin, the metal (against the real difference in Mehl et al., arXiv:2010.07168). So a metal's formation energy can be about 0.1 eV too high for each Sn atom, as our fit to measured intermetallics also finds, with a wide scatter. That changes its energy above the hull only where elemental Sn is a competing phase.", "r²SCAN can give a metal moments that are too large, or that the real one lacks, and can choose the wrong order."], "caution": "The crystal's structure or ground state is in some doubt; see the notes after the results.", "values": {"mean_charges_e": {"Ca": 1.36, "Fe": -0.09, "Sn": -0.17}, "charges_of_unlike_sites_e": {"Fe1": -0.14, "Fe2": -0.04, "Sn1": -0.19, "Sn2": -0.17, "Sn3": -0.13}, "mean_basin_volumes_Å3": {"Ca": 14.6, "Fe": 13.9, "Sn": 25.7}}, "structure": {"cell": {"a": 9.508, "b": 9.858, "c": 9.585}, "sites": [["Ca", "4a", 0, 0, 0], ["Fe", "8c", 0, 0.1545, 0.4429], ["Fe", "8d", 0.1482, 0, 0.5821], ["Sn", "8b", 0.25, 0.25, 0.0093], ["Sn", "8c", 0, 0.1954, 0.7233], ["Sn", "8d", 0.1821, 0, 0.2967]], "relaxed_in": "r²SCAN", "starting_structure": "a calculated one from the Alexandria database"}, "ground_state": {"method": "r²SCAN", "program": "our DFT code", "energy_above_hull_meV_per_atom": 156, "magnetic_order": "antiferromagnetic", "kind_of_order_is_decided_in_this_method": false}, "notes_on_the_results": {"notes": ["The remaining notes are on the crystal's structure and ground state.", "The crystal's relaxation began in space group Cm with 11 atoms in the primitive cell, and ended within 0.03 Å of the higher symmetry of space group Fmm2.", "The magnetic order is undecided, since the lowest states are too close to rank with confidence.", "Against the structure on which the magnetic orders were first compared, the lowest one's relaxation strains the crystal by up to 2.8% and shifts atoms by up to 0.08 Å."]}, "run_times": {"this_property": ["Our DFT code, r²SCAN single point with Bader charges (22 atoms, 192 k-points, spin-polarised): 4.2 min on 16 vCPUs (Intel Xeon)."]}}